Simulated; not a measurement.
{"formula": "CsH2PO4", "space_group": "P2_1/m", "property": "relaxed structure and ground state", "method": {"name": "r²SCAN+D4", "program": "dft", "in_general": "The crystal is relaxed with density functional theory in a plane-wave PAW code, using r²SCAN+D4, with spin. That is r²SCAN, a meta-GGA functional, with the D4 correction for dispersion forces. DFT starts from a learned potential's guess (PET-MAD or PET-OMat) where that lies near the starting structure, and from the starting structure too where the guess goes far. A few collinear magnetic orders are tried wherever a moment survives, and the relaxation keeps the starting symmetry unless such an order lowers it. All this is at 0 K, for perfectly ordered crystals, without zero-point energy, spin–orbit coupling or a Hubbard U. D4 adds an attraction between pairs of atoms, whose strength goes by their elements, their numbers of neighbours and their estimated charges, and a term for triples. For many elements the pairs' strength can change abruptly with the number of neighbours, which put steps of up to 40 meV per atom in the energies of their measured crystals as we scaled the cells. Such steps turned up with Be, Na, Mg, K, Ca, Cr, Mn, Fe, Co, Ni, Rb, Sr, Tc, Ru, Pd, In, Sn, Cs, Ba, Eu, Re, Os, Tl and Pb, though seldom with some of them. Smaller ones, of up to about 7 meV per atom, also turned up with some of the other elements, most often Mo and W.", "caveats": ["In the real crystal, the H of each of the shortest hydrogen bonds lies in one of two places at random. Here it lies midway between them."]}, "notes": ["The dispersion term of r²SCAN+D4 can change abruptly with an atom's number of neighbours. As we scaled measured crystals' cells, this put steps of up to 5 meV per atom in the energies of some with Cs. We didn't check this crystal or its elements' references for such a step. One could make its cell and energy wrong."], "values": {"volume_Å3_per_atom": 14.23, "density_g_per_cm3": 3.35, "formation_energy_eV_per_atom": -1.979, "band_gap_eV": 6.08, "least_direct_gap_eV": 6.19, "magnetic_order": "none"}, "structure": {"cell": {"a": 4.899, "b": 6.251, "c": 7.815, "beta": 107.99}, "sites": [["Cs", "2e", 0.4771, 0.25, 0.7355], ["H", "2a", 0, 0, 0], ["H", "2e", 0.674, 0.25, 0.3545], ["P", "2e", 0.0261, 0.25, 0.2348], ["O", "2e", 0.3462, 0.25, 0.3201], ["O", "2e", 0.8892, 0.25, 0.3932], ["O", "4f", 0.087, 0.5473, 0.8779]], "relaxed_in": "r²SCAN+D4", "starting_structure": "a calculated one from the Materials Project", "before_relaxation": {"space_group": "P2_1/m", "cell": {"a": 4.949, "b": 6.589, "c": 8.039, "beta": 107.82}, "sites": [["Cs", "2e", 0.4494, 0.25, 0.7318], ["H", "2a", 0, 0, 0], ["H", "2e", 0.6723, 0.25, 0.345], ["P", "2e", 0.0316, 0.25, 0.2298], ["O", "2e", 0.3501, 0.25, 0.318], ["O", "2e", 0.8885, 0.25, 0.3828], ["O", "4f", 0.0796, 0.5555, 0.8802]]}}, "measured": ["Measured at an unlisted temperature, in space group P2_1: a = 4.883 Å, b = 6.372 Å, c = 7.906 Å and β = 107.73° (Itoh et al., Journal of the Physical Society of Japan 52, 2626, 1983; COD 1535907). That crystal had deuterium in place of hydrogen. The relaxed volume is 2.9% smaller. The relaxed crystal is more symmetric than the measured one: its cell's shape differs by strains of up to 1.3%, and its atoms are displaced by up to 0.21 Å."], "notes_on_the_results": {"notes": ["Relaxed CsH₂PO₄: space group P2_1/m, 16 atoms in the primitive cell, 14.23 Å³ per atom, 3.35 g/cm³", "Neighbours: Cs has 13 O at 3.11 to 3.82 Å. H1 has 2 O at 1.20 Å (180° apart). H2 has 1 O at 1.00 Å, and faces 1 O at 1.54 Å (O–H···O 173°). P has 4 O (1 at 1.50, 2 at 1.54 and 1 at 1.58 Å). O1 has 1 P at 1.50 Å and 3 Cs (1 at 3.11 and 2 at 3.31 Å). O2 has 1 H at 1.00 Å, 1 P at 1.58 Å and 4 Cs (1 at 3.27, 2 at 3.59 and 1 at 3.82 Å). O3 has 1 H at 1.20 Å, 1 P at 1.54 Å and 3 Cs (1 at 3.11, 1 at 3.36 and 1 at 3.40 Å). The shortest Cs–P distance is 3.85 Å.", "Formation energy: −1.979 eV per atom, from bcc Cs (space group Im-3m), H₂ molecules, black P (space group Cmce; measured enthalpies start from red P or else from white P, which lies higher) and O₂ molecules.", "Magnetism: no moments survive from a start with parallel spins.", "Band gap (r²SCAN+D4): 6.08 eV, indirect, from the zone-boundary point k = (0.5, 0, 0) to Γ. The least direct gap is 6.19 eV, at Γ. Here k is in the reciprocal axes of the conventional cell."]}, "run_times": {"this_calculation": ["The learned potential PET-MAD, first guess at the structure, which DFT may not use (16 atoms): 13 s on 4 vCPUs (Intel Xeon).", "r²SCAN+D4 single point (16 atoms, 40 k-points, spin-polarised): 8 s on 4 vCPUs (AMD EPYC).", "r²SCAN+D4 single point (16 atoms, 162 k-points): 5 s on 16 vCPUs (AMD EPYC).", "r²SCAN+D4 relaxation (16 atoms, 40 k-points, 8 steps): 24 s on 16 vCPUs (Intel Xeon).", "r²SCAN+D4 single point with band energies (16 atoms, 54 k-points, bands at 104 k-points): 4 s on 16 vCPUs (AMD EPYC).", "r²SCAN+D4 single point with band energies (16 atoms, 54 k-points, bands at 26 k-points): 7 s on 4 vCPUs (AMD EPYC).", "Together these used 11 vCPU-minutes."]}}